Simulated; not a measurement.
{"formula": "Ac6TcO12", "space_group": "R-3", "property": "orbital make-up of the electronic states", "method": {"name": "r²SCAN, with Löwdin's projections of the states", "program": "our DFT code", "known_error": "In our tests on 61 crystals, our DFT code and VASP agreed within 0.05 eV on a centre and 1 point on a share nine times in ten, but another choice of orbitals often changes a share by 10 to 60% of itself, and typically moves a centre by 0.1 eV, or by 0.3 for an early metal's d and 0.7 for a metal's p."}, "notes": ["Our DFT code projects the states on free atoms' orbitals, made orthogonal by Löwdin's method, and our own script averages over energy, so counts and shares are approximate.", "A shell's centre is the mean energy of the middle 80% of its filled states, over all its element's atoms, and its marks are the means around their 10% and 90% points. Its count includes its share of the bonds, so a formally empty shell has one too.", "What a shell has below the lowest energy that is counted, as in the 2s bands of N, O and F, is left out, so its count can be short.", "Energies are from the valence-band top, and states are counted down to −12 eV. A shell may have gaps between its marks, so its centre is a mean and needn't be a level. Weight in a distant band can pull a mark far out, and the centre too.", "The shares of the highest filled and the lowest empty state are means over any states that are degenerate with them. Those within 0.3 eV can differ, since a flatter band nearby can outweigh that state.", "The rest of the states lies in shells that aren't named, such as most elements' outer s, or in no orbital, as between the atoms. Most metals' empty p shells aren't projected on, so their neighbours' counts and shares take in part of that weight.", "The d shell of Ac is wide enough to take in part of the neighbours' states, so its weight in the filled states can be too high.", "The f shell of Ac is empty in the free atom, so its count is mixed in from other states, and its weight in the filled states depends much on the projection.", "The values leave out spin–orbit coupling.", "The remaining notes are on the crystal's structure and ground state.", "r²SCAN can choose the wrong magnetic order, or give one to a crystal that really has none."], "caution": "The crystal's structure or ground state is in some doubt; see the notes after the results.", "structure": {"cell": {"a": 10.623, "c": 10.237}, "sites": [["Ac", "18f", 0.0502, 0.2562, 0.6512], ["Tc", "3a", 0, 0, 0], ["O", "18f", 0.0396, 0.1711, 0.8974], ["O", "18f", 0.0409, 0.2291, 0.4064]], "relaxed_in": "r²SCAN", "starting_structure": "a calculated one from the Alexandria database"}, "values": {"filled_shells": {"Ac 6d": {"electrons_per_atom": 1.0, "centre_eV": -3.01, "lower_mark_eV": -4.5, "upper_mark_eV": -1.9}, "Ac 5f": {"electrons_per_atom": 0.4, "centre_eV": -2.38, "lower_mark_eV": -4.1, "upper_mark_eV": -1.4}, "Tc 4d": {"electrons_per_atom": 4.3, "centre_eV": -5.1, "lower_mark_eV": -5.9, "upper_mark_eV": -1.2}, "O 2p": {"electrons_per_atom": 4.7, "centre_eV": -2.69, "lower_mark_eV": -4.7, "upper_mark_eV": -1.5}}, "shares_within_0.3_eV_of_the_valence_band_top_percent": {"Tc 4d": 49, "O 2p": 42, "Ac 6d": 4, "Ac 5f": 2, "the rest": 4}, "shares_within_0.3_eV_of_the_conduction_band_bottom_percent": {"Tc 4d": 55, "O 2p": 35, "Ac 6d": 5, "Ac 5f": 2, "the rest": 3}, "shares_of_the_highest_filled_state_percent": {"Tc 4d": 47, "O 2p": 46, "Ac 6d": 3, "Ac 5f": 1, "the rest": 3}, "shares_of_the_lowest_empty_state_percent": {"Tc 4d": 56, "O 2p": 33, "Ac 6d": 6, "Ac 5f": 1, "the rest": 4}, "other_spins_edge_below_the_valence_band_top_eV": 1.28, "other_spins_edge_above_the_conduction_band_bottom_eV": 0.4, "top_and_bottom_have_opposite_spins": false}, "ground_state": {"method": "r²SCAN", "program": "our DFT code", "energy_above_hull_meV_per_atom": 28, "magnetic_order": "ferromagnetic", "kind_of_order_is_decided_in_this_method": false}, "notes_on_the_results": {"notes": ["The remaining notes are on the crystal's structure and ground state.", "The magnetic order is undecided, since the lowest states are too close to rank with confidence. The spins lie 7.0 Å or more apart and hardly couple, so they would be paramagnetic at all but the lowest temperatures.", "The gap depends on the order: in r²SCAN and on the same k-points, another state, with opposed spins and no net moment, has a gap that is 0.07 eV wider.", "Without a U, the gap in r²SCAN of a compound with moments on an open d shell can be several times too narrow."]}, "run_times": {"this_property": ["Our DFT code, r²SCAN single point with density of states (19 atoms, 5×5×5 k-mesh, 8×8×8 k-mesh for the density of states, spin-polarised): 94 s on 16 vCPUs (Intel Xeon)."]}}